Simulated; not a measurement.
{"formula": "Ba2Sr3Sb4", "space_group": "P2_1/c", "property": "electric field gradients and quadrupole couplings", "method": {"name": "r²SCAN+rVV10", "program": "dft", "known_error": "In our tests on 74 crystals, 83 quadrupole couplings of various elements lay typically 10% from the measured ones, and within 25% four times in five, though small ones can be far off."}, "notes": ["The gradients are for atoms at rest. Vzz is the tensor's principal value of largest size. A coupling is the size of eQVzz/h, for the isotope's tabulated quadrupole moment Q (Stone, IAEA, INDC(NDS)-0833, 2021). A site's number counts its element's sites in the structure's order.", "Spin–orbit coupling is left out, which can move the gradients at and beside Sb. In our tests it moved some heavy elements' by next to nothing, and Bi's in Bi₂Se₃ by over half.", "The remaining notes are on the crystal's structure and ground state.", "Without spin–orbit coupling, a narrow gap in r²SCAN+rVV10 of a compound of Sb, Te, Hg or Tl can be too wide as well as too narrow."], "values": {"sites": {"Ba": {"Vzz_1e21_V_per_m2": -8.19, "asymmetry": 0.75, "isotope": "137Ba", "quadrupole_coupling_size_MHz": 46.8, "highest_NQR_line_MHz": 25.5}, "Sr1": {"Vzz_1e21_V_per_m2": -4.39, "asymmetry": 0.13, "isotope": "87Sr", "quadrupole_coupling_size_MHz": 32.4, "highest_NQR_line_MHz": 5.39}, "Sr2": {"Vzz_1e21_V_per_m2": -4.9, "asymmetry": 0.21, "isotope": "87Sr", "quadrupole_coupling_size_MHz": 36.2, "highest_NQR_line_MHz": 6.01}, "Sb1": {"Vzz_1e21_V_per_m2": 45.7, "asymmetry": 0.14, "Vzz_axis": "towards a neighbouring Sb", "isotope": "121Sb", "quadrupole_coupling_size_MHz": 600, "highest_NQR_line_MHz": 179}, "Sb2": {"Vzz_1e21_V_per_m2": 4.99, "asymmetry": 0.64, "Vzz_axis": "at 83° to its shortest bond (to Sr)", "isotope": "121Sb", "quadrupole_coupling_size_MHz": 65.5, "highest_NQR_line_MHz": 18.4}}}, "structure": {"cell": {"a": 9.361, "b": 8.828, "c": 8.778, "beta": 113.43}, "sites": [["Ba", "4e", 0.311, 0.182, 0.4521], ["Sr", "2a", 0, 0, 0], ["Sr", "4e", 0.2797, 0.6534, 0.2858], ["Sb", "4e", 0.0021, 0.1171, 0.6171], ["Sb", "4e", 0.3999, 0.5369, 0.6772]], "relaxed_in": "r²SCAN+rVV10", "starting_structure": "a guess, made by putting other elements into another crystal's structure, and relaxing or resizing it with learned potentials"}, "ground_state": {"method": "r²SCAN+rVV10", "program": "dft", "energy_above_hull_meV_per_atom": 0, "magnetic_order": "none"}, "notes_on_the_results": {"notes": ["By Löwdin's projections, Sb1's p orbital along the axis of Vzz holds 0.93 electrons, and the two across it 1.43 each on average; Sb2's p orbital along the axis of Vzz holds 1.32 electrons, and the two across it 1.34 each on average. These counts move charge from anions to cations, so they compare only between sites with like neighbours, and to about 0.03 electron. In our tests such counts followed large changes of a gradient, but not always those of about 10%."]}, "run_times": {"this_property": ["r²SCAN+rVV10 single point with electric field gradients (18 atoms, 72 k-points): 18 s on 16 vCPUs (AMD EPYC).", "r²SCAN+rVV10 single point (18 atoms, 72 k-points): 26 s on 16 vCPUs (AMD EPYC).", "Together these used 12 vCPU-minutes."]}}